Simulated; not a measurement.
{"formula": "Y2Ir3Zn", "space_group": "R-3m", "property": "relaxed structure and formation energy", "method": {"name": "r²SCAN", "program": "dft", "known_error": "On alloys and other crystals with few anions or none in our tests, it missed measured formation enthalpies by 0.05 eV per atom and volumes by 1.5% on average. Its competing phases and elements may have used any of our builds. Put on one zero, their energies agreed within 0.13 meV per atom in nine of ten, but about one magnetic run in fifty ended in another state."}, "notes": ["A learned potential took the relaxation's first steps, and DFT finished it. No distortion of lower symmetry was looked for, except any that an order of spins or orbitals brings, so the crystal may be unstable against one.", "The values with spin–orbit coupling rest on a further run, with no atom moved. All the others leave it out.", "The hull is built from a list of measured and predicted phases of these elements, in the same method. Most of those were relaxed by a learned potential and then loosely by DFT, which in a few left the potential's cell as it was.", "In our tests the cohesive energies of 22 transition metals missed by 0.4 eV per atom on average, and a compound carries its elements' errors in proportion.", "The states at the Fermi level are averaged over about 0.1 eV.", "The formation energy is relative to hcp Y (ferromagnetic in r²SCAN, unlike the real metal; the moments lower that metal by about 40 meV per Y atom), fcc Ir and hcp Zn.", "Our list of phases has no other structure of this formula, so none was compared."], "caution": "Some of these results are doubtful; see the notes after them.", "structure": {"cell": {"a": 5.498, "c": 12.183}, "sites": [["Y", "6c", 0, 0, 0.3733], ["Ir", "9d", 0.5, 0, 0.5], ["Zn", "3a", 0, 0, 0]], "relaxed_in": "r²SCAN", "before_relaxation": {"source": "a calculated one from the Alexandria database", "space_group": "R-3m", "cell": {"a": 5.524, "c": 12.356}, "sites": [["Y", "6c", 0, 0, 0.3734], ["Ir", "9d", 0.5, 0, 0.5], ["Zn", "3a", 0, 0, 0]]}}, "values": {"formation_energy_eV_per_atom": -0.784, "energy_above_hull_meV_per_atom": 27, "cohesive_energy_eV_per_atom": 5.96, "band_gap_eV": 0.0, "states_at_fermi_level_per_eV_per_atom": 0.64, "unenhanced_sommerfeld_coefficient_mJ_per_K2_per_mol_of_atoms": 1.5, "density_g_per_cm3": 12.81, "volume_Å3_per_atom": 17.72, "magnetic_order": "none", "formation_energy_with_spin_orbit_eV_per_atom": -0.782, "band_gap_with_spin_orbit_eV": 0.0, "states_at_fermi_level_with_spin_orbit_per_eV_per_atom": 0.79, "dimensions_of_bonding": 3, "is_polar": false, "nearest_neighbours_Å": {"Ir–Zn": 2.58, "Y–Ir": 2.98}, "neighbours": {"Y": "9 Ir (3 at 2.98 and 6 at 3.15 Å), 4 Y (1 at 3.09 and 3 at 3.32 Å) and 3 Zn at 3.21 Å", "Ir": "2 Zn at 2.58 Å, 4 Ir at 2.75 Å and 6 Y (2 at 2.98 and 4 at 3.15 Å) [icosahedron]", "Zn": "6 Ir at 2.58 Å and 6 Y at 3.21 Å [icosahedron]"}, "lowest_mixture_of_other_formulas": [{"formula": "YIr2", "space_group": "Fd-3m", "share_of_atoms": 0.5, "formation_energy_eV_per_atom": -0.872, "structure_is_from": "the Materials Project"}, {"formula": "YIrZn", "space_group": "Pnma", "share_of_atoms": 0.5, "formation_energy_eV_per_atom": -0.75, "structure_is_by_analogy": true}], "energy_above_that_mixture_meV_per_atom": 27}, "notes_on_the_results": {"notes": ["No lower state came from starting with parallel or opposed spins.", "Spin–orbit coupling's change in the states at the Fermi level is so large that it may come from a sharp peak in the density of states, and is then unreliable."]}, "run_times": {"relaxation_and_ground_state": ["The learned potential PET-MAD, first guess at the structure, which DFT may not use (6 atoms): 12 s on 4 vCPUs (Intel Xeon).", "r²SCAN single point, 10 runs: from 7 s (6 atoms, 7×7×7 k-mesh, light settings) to 20 s (12 atoms, 200 k-points, spin-polarised, light settings) on 4 vCPUs (AMD EPYC), summing to 1.9 min.", "r²SCAN single point, 3 runs (12 atoms, spin-polarised, light settings): from 14 s (200 k-points) to 17 s (216 k-points) on 16 vCPUs (AMD EPYC), summing to 47 s.", "r²SCAN relaxation (6 atoms, 7×7×7 k-mesh, 5 steps): 10 s on 4 vCPUs (AMD EPYC).", "r²SCAN relaxation (6 atoms, 1,024 k-points, 4 steps): 10 s on 16 vCPUs (AMD EPYC).", "r²SCAN single point with band energies (6 atoms, 484 k-points, bands at 247 k-points): 15 s on 4 vCPUs (AMD EPYC).", "r²SCAN single point with density of states (6 atoms, 243 k-points, 1,944-point k-mesh for the density of states): 11 s on 4 vCPUs (AMD EPYC).", "r²SCAN+SOC single point with density of states (6 atoms, 243 k-points, 1,944-point k-mesh for the density of states): 16 s on 16 vCPUs (AMD EPYC).", "Together these used 30 vCPU-minutes."]}}